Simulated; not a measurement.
{"formula": "Y5As4Te", "space_group": "C2/m", "property": "relaxed structure and formation energy", "method": {"name": "r²SCAN+rVV10", "program": "our DFT code"}, "notes": ["A learned potential took the relaxation's first steps, and DFT finished it. No distortion of lower symmetry was looked for, except any that an order of spins or orbitals brings, so the crystal may be unstable against one.", "The values with spin–orbit coupling rest on a further run, with no atom moved. All the others leave it out.", "The hull is built from a list of measured and predicted phases of these elements, in the same method. Most of those were relaxed by a learned potential and then loosely by DFT, which in a few left the potential's cell as it was.", "In our tests the cohesive energies of 22 transition metals missed by 0.4 eV per atom on average, and a compound carries its elements' errors in proportion.", "The states at the Fermi level are averaged over about 0.1 eV.", "A label such as Y1 counts that element's sites, in the structure's order.", "The formation energy is relative to hcp Y (ferromagnetic in r²SCAN+rVV10, unlike the real metal; the moments lower that metal by about 40 meV per Y atom), grey As and trigonal Te."], "values": {"formation_energy_eV_per_atom": -1.821, "energy_above_hull_meV_per_atom": 3, "cohesive_energy_eV_per_atom": 5.47, "band_gap_eV": 0.0, "states_at_fermi_level_per_eV_per_atom": 0.2, "unenhanced_sommerfeld_coefficient_mJ_per_K2_per_mol_of_atoms": 0.46, "density_g_per_cm3": 5.73, "volume_Å3_per_atom": 25.28, "magnetic_order": "none", "formation_energy_with_spin_orbit_eV_per_atom": -1.82, "band_gap_with_spin_orbit_eV": 0.0, "states_at_fermi_level_with_spin_orbit_per_eV_per_atom": 0.2, "dimensions_of_bonding": 3, "is_polar": false, "nearest_neighbours_Å": {"Y–As": 2.84, "Y–Te": 3.06}, "neighbours": {"Y1": "6 As (4 at 2.93 and 2 at 2.94 Å) [YAs₆ octahedron]", "Y2": "5 As (1 at 2.85 and 4 at 2.92 Å) and 1 Te at 3.06 Å [YAs₅Te octahedron, angles 87 to 94°]", "Y3": "4 As (2 at 2.84, 1 at 2.89 and 1 at 2.95 Å) and 2 Te at 3.08 Å [YAs₄Te₂ octahedron, angles 84 to 94°]", "As1": "6 Y at 2.84 to 2.95 Å", "As2": "6 Y at 2.85 to 2.93 Å", "Te": "6 Y (2 at 3.06 and 4 at 3.08 Å)"}, "shortest_distances_of_other_pairs_Å": {"Y–Y": 3.94}, "lowest_mixture_of_other_formulas": [{"formula": "Y4As3Te", "space_group": "P6_3/mmc", "share_of_atoms": 0.8, "formation_energy_eV_per_atom": -1.823, "structure_is_by_analogy": true}, {"formula": "YAs", "space_group": "Fm-3m", "share_of_atoms": 0.2, "formation_energy_eV_per_atom": -1.831, "structure_is_from": "the Materials Project"}], "energy_above_that_mixture_meV_per_atom": 3}, "structure": {"cell": {"a": 13.782, "b": 4.142, "c": 10.188, "beta": 119.62}, "sites": [["Y", "2a", 0, 0, 0], ["Y", "4i", 0.2064, 0, 0.8146], ["Y", "4i", 0.3908, 0, 0.6106], ["As", "4i", 0.2038, 0, 0.2976], ["As", "4i", 0.4032, 0, 0.1037], ["Te", "2c", 0, 0, 0.5]], "relaxed_in": "r²SCAN+rVV10", "before_relaxation": {"source": "a guess, made by putting other elements into another crystal's structure, and relaxing or resizing it with learned potentials", "space_group": "C2/m", "cell": {"a": 13.868, "b": 4.151, "c": 10.252, "beta": 119.78}, "sites": [["Y", "2a", 0, 0, 0], ["Y", "4i", 0.2069, 0, 0.8146], ["Y", "4i", 0.3907, 0, 0.6113], ["As", "4i", 0.2043, 0, 0.2983], ["As", "4i", 0.4033, 0, 0.1044], ["Te", "2c", 0, 0, 0.5]]}}, "notes_on_the_results": {"notes": ["Through its 6 As, Y1 shares edges with 12 Y, and corners with 6 Y (Y–As–Y 173 to 176°). Through its 5 As and 1 Te, Y2 shares edges with 12 Y, and corners with 6 Y (Y–As/Te–Y 176 to 180°). Through its 4 As and 2 Te, Y3 shares edges with 12 Y, and corners with 6 Y (Y–As/Te–Y 173 to 180°).", "An estimate puts this formula's other structure higher. It rests on a stored DFT result in VASP's r²SCAN, shifted by a fit to the scale of our DFT code's r²SCAN+rVV10. Only the shift depends on a structure that a learned potential relaxed. The nearest is in space group Immm, and is estimated to lie about 10 meV per atom higher.", "The relaxed crystal is itself among the listed phases, one built by analogy with a form of Th₅As₄Te.", "No lower state came from starting with parallel spins."], "on_the_method": {"known_error": "On compounds with a large volume per atom in our tests, it missed measured formation enthalpies by 0.06 eV per atom and volumes by 1.7% on average. Its competing phases and elements may have used any of our builds. Put on one zero, their energies agreed within 0.13 meV per atom in nine of ten, but about one magnetic run in fifty ended in another state."}}, "run_times": {"relaxation_and_ground_state": ["The learned potential PET-MAD, first guess at the structure, which DFT may not use (10 atoms): 15 s on 4 vCPUs (AMD EPYC).", "Our DFT code, r²SCAN+rVV10 single point, 2 runs (10 atoms): 12 s (144 k-points, light settings) and 15 s (36 k-points, spin-polarised) on 4 vCPUs (AMD EPYC).", "Our DFT code, r²SCAN+rVV10 single point, 3 runs (10 atoms): from 9 s (144 k-points, spin-polarised, light settings) to 12 s (400 k-points) on 16 vCPUs (AMD EPYC), summing to 30 s.", "Our DFT code, r²SCAN+rVV10 relaxation (10 atoms, 144 k-points, 5 steps): 13 s on 16 vCPUs (AMD EPYC).", "Our DFT code, r²SCAN+rVV10 single point with band energies (10 atoms, 200 k-points, bands at 239 k-points): 17 s on 16 vCPUs (AMD EPYC).", "Our DFT code, r²SCAN+rVV10 single point with density of states (10 atoms, 108 k-points, 864-point k-mesh for the density of states): 14 s on 16 vCPUs (AMD EPYC).", "Our DFT code, r²SCAN+rVV10+SOC single point with density of states (10 atoms, 108 k-points, 864-point k-mesh for the density of states): 42 s on 16 vCPUs (AMD EPYC).", "Together these used 34 vCPU-minutes."]}}